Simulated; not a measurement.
{"formula": "Y12Ge5S28", "space_group": "P1", "property": "effective masses", "method": {"name": "r²SCAN without spin–orbit coupling or phonons, as the bare bands' conductivity masses, averaged over each edge's carriers at 300 K", "program": "The DFT code and BoltzTraP2 26.3.1", "known_error": "We have no test on bands as narrow as its holes', whose masses depend strongly on the functional, and whose real carriers often hop as small polarons, while in our tests the electrons' masses of 12 semiconductors were 8% off HSE06's."}, "notes": ["A carrier's mass is the harmonic mean over directions.", "The distance to the next band is the least at one k-point, among the states within 0.1 eV of the edge.", "A density-of-states mass gives the effective density of states at 300 K, and can lie under the conductivity mass where a band isn't parabolic.", "The calculated cell is nearly 2 copies of a smaller one. That folds the bands, so the next band can be the same one, brought from another wavevector.", "The remaining notes are on the crystal's structure and ground state.", "The gap in r²SCAN is typically 20 to 30% too narrow, by our tests."], "structure": {"cell": {"a": 9.775, "b": 11.385, "c": 11.401, "alpha": 62, "beta": 64.61, "gamma": 64.59}, "sites": [["Y", "1a", 0, 0, 0], ["Y", "1a", 0.0026, 0.4674, 0.5137], ["Y", "1a", 0.0721, 0.7038, 0.7107], ["Y", "1a", 0.0826, 0.1915, 0.2282], ["Y", "1a", 0.3536, 0.6536, 0.2114], ["Y", "1a", 0.3556, 0.173, 0.6713], ["Y", "1a", 0.4336, 0.8936, 0.3876], ["Y", "1a", 0.4448, 0.3501, 0.9145], ["Y", "1a", 0.5632, 0.2307, 0.2699], ["Y", "1a", 0.586, 0.7404, 0.7443], ["Y", "1a", 0.853, 0.6101, 0.1669], ["Y", "1a", 0.8668, 0.1335, 0.6317], ["Ge", "1a", 0.2201, 0.6429, 0.9899], ["Ge", "1a", 0.5504, 0.511, 0.4648], ["Ge", "1a", 0.5543, 0.0003, 0.9526], ["Ge", "1a", 0.8844, 0.4297, 0.8724], ["Ge", "1a", 0.8852, 0.9281, 0.3689], ["S", "1a", 0.0633, 0.162, 0.7281], ["S", "1a", 0.0681, 0.6525, 0.2273], ["S", "1a", 0.1159, 0.9552, 0.5238], ["S", "1a", 0.1206, 0.4372, 0.7224], ["S", "1a", 0.1205, 0.4542, 0.0281], ["S", "1a", 0.1226, 0.9347, 0.2183], ["S", "1a", 0.316, 0.1494, 0.9432], ["S", "1a", 0.3168, 0.6687, 0.46], ["S", "1a", 0.317, 0.8234, 0.9462], ["S", "1a", 0.3186, 0.3683, 0.4267], ["S", "1a", 0.3552, 0.635, 0.764], ["S", "1a", 0.3798, 0.1571, 0.2074], ["S", "1a", 0.4639, 0.4817, 0.0563], ["S", "1a", 0.4752, 0.9806, 0.5473], ["S", "1a", 0.5492, 0.3223, 0.6481], ["S", "1a", 0.5536, 0.8174, 0.1433], ["S", "1a", 0.637, 0.4696, 0.2678], ["S", "1a", 0.6479, 0.9665, 0.753], ["S", "1a", 0.6874, 0.6416, 0.4335], ["S", "1a", 0.7092, 0.1202, 0.9137], ["S", "1a", 0.7373, 0.4595, 0.751], ["S", "1a", 0.7443, 0.9628, 0.2402], ["S", "1a", 0.791, 0.6285, 0.9094], ["S", "1a", 0.792, 0.1248, 0.4096], ["S", "1a", 0.8785, 0.2483, 0.0647], ["S", "1a", 0.8921, 0.7352, 0.5506], ["S", "1a", 0.9534, 0.34, 0.3972], ["S", "1a", 0.9863, 0.8033, 0.9277]], "relaxed_in": "r²SCAN", "starting_structure": "a calculated one from the Alexandria database"}, "values": {"electron_mass_mₑ": 2.7, "electron_masses_by_direction_mₑ": {"at 10° from a": 1.9, "at 8° from [1−1−1]": 2.2, "at 8° from [01−1]": 6.7}, "electron_density_of_states_mass_mₑ": 2.2, "effective_density_of_conduction_states_at_300_K_per_cm3": 8.2e+19, "distance_to_the_next_conduction_band_eV": 1.07, "hole_mass_mₑ": 4.0, "hole_masses_by_direction_mₑ": {"at 2° from a": 1.5, "at 10° from [1−1−1]": 20, "at 10° from [01−1]": 42}, "hole_density_of_states_mass_mₑ": 6.2, "effective_density_of_valence_states_at_300_K_per_cm3": 3.9e+20, "distance_to_the_next_valence_band_eV": 0.01}, "ground_state": {"method": "r²SCAN", "program": "dft", "energy_above_hull_meV_per_atom": 14, "magnetic_order": "none"}, "run_times": {"this_property": ["r²SCAN single point with band energies, 5 runs (45 atoms, 12 k-points): from 46 s (bands at 37 k-points) to 5.4 min (bands at 320 k-points) on 16 vCPUs (AMD EPYC), summing to 17 min.", "BoltzTraP2, band interpolation and Boltzmann transport (45 atoms, 8 bands, 272 irreducible k-points): 3 s on 4 vCPUs (AMD EPYC).", "Together these used 4.5 vCPU-hours."]}}